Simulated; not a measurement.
{"formula": "La3CuSiSe7", "space_group": "P6_3", "property": "point defect", "of": {"defect": "F on Se's site", "site": ["Se", "6c", 0.1079, 0.5837, 0.7292]}, "method": {"name": "r²SCAN+rVV10 supercell at one k-point, searched from several starting structures in PBEsol, corrected for its size, and set against HSE06's band edges", "program": "VASP 6.6.1, with our DFT code for the band edges and the permittivity, and pydefect 0.10.1 for the correction"}, "notes": ["F₂ is taken as no richer than at 1000 K and 1 bar, and all else is at 0 K.", "Only the nearest neighbours are listed, so longer bonds may be left out.", "The remaining notes are on the crystal's structure and ground state.", "r²SCAN+rVV10 puts Cu's and Ag's filled d levels too high, so such a compound's gap is typically 0.6 to 1.1 eV too narrow, and can close."], "caution": "Some of these results are doubtful; see the notes after them.", "structure": {"cell": {"a": 10.713, "c": 6.099}, "sites": [["La", "6c", 0.1281, 0.3565, 0], ["Cu", "2a", 0, 0, 0.4748], ["Si", "2b", "1/3", "2/3", 0.5874], ["Se", "2b", "1/3", "2/3", 0.2191], ["Se", "6c", 0.0899, 0.2516, 0.4855], ["Se", "6c", 0.1079, 0.5837, 0.7292]], "relaxed_in": "r²SCAN+rVV10", "starting_structure": "a calculated one from the Materials Project"}, "values": {"host_band_gap_eV": 2.27, "stable_charges": [1, -1], "transition_levels": [{"charges": "+1/-1", "above_valence_band_eV": 1.74, "below_conduction_band_eV": 0.54}], "formation_energy_with_fermi_level_at_valence_band_top_eV": {"+1": 0.11, "-1": 3.58}, "formation_energy_with_fermi_level_in_mid_gap_eV": 1.24, "growth_for_these_energies": {"favours_the_defect": "most", "chemical_potentials_from_elements_at_0_K_eV": {"F": -4.55, "Se": -0.89}, "in_equilibrium_with": ["elemental Si", "solid Cu₄Si from our own calculations", "solid La₂SeF₄ (structure by analogy)", "solid LaSeF from the Materials Project"]}}, "ground_state": {"method": "r²SCAN+rVV10", "program": "our DFT code", "energy_above_hull_meV_per_atom": 0, "magnetic_order": "none"}, "notes_on_the_results": {"notes": ["Charges from +1 to −1 were calculated, in a supercell of 48 atoms whose images lie 10.7 Å apart. There, at one mean-value k-point, away from Γ, VASP relaxed twelve defect structures with PBEsol, and then, with r²SCAN+rVV10, the best at each charge that the defect held. A relaxation stops, often at its first step in the second functional, once it is predicted to gain under 4 meV more in the first or 8 meV in the second, and that gain is counted. One that runs out of steps may have up to 50 meV left. The size correction (after Kumagai and Oba) uses a static permittivity of 14.6 to 15.7 by axis. Of three sites it is on the one that is lowest at a charge of +1, by 0.13 and 0.67 eV in PBEsol. Its other charges were started only there, and on another site its levels may differ.", "Aligned by the mean electrostatic potential, HSE06's valence-band top lies 0.35 eV below r²SCAN+rVV10's, and its conduction-band bottom 0.16 eV above r²SCAN+rVV10's, whose gap is 1.77 eV with the supercell's settings. Unless it is said below, a deep level stays put while those edges move, so its depth changes by that edge's shift.", "The level (+1/−1) takes more than one electron at once (negative U), and there the charge 0 lies 0.49 eV higher by a hydrogen-like estimate.", "At a charge of +1, it has 1 Si at 1.69 Å and 1 La at 2.87 Å, where Se had 1 Si at 2.29 Å and 3 La at 3.04 to 3.22 Å (of which 2 La are now 3.40 to 4.01 Å away), and lies 0.8 Å off the site. At a charge of −1, it has 2 La at 2.34 to 2.43 Å, where Se had 1 Si at 2.29 Å and 3 La at 3.04 to 3.22 Å (of which 1 La is now 3.76 Å away and 1 Si is now 3.00 Å away), and lies 1.1 Å off the site.", "Much of the conduction-band bottom lies on La, whose 4f levels r²SCAN+rVV10 misplaces, so the defect's levels are less sure than usual."], "on_the_method": {"known_error": "Twenty donors' levels were 0.15 eV from measured ones on average, but the seven deeper than 0.1 eV were 0.4 off and the worst 1.4; formation energies were 0.5 eV off for Schottky and Frenkel pairs, nearly all in halides, and a like calculation of neutral oxygen vacancies was 0.8 eV off."}}, "run_times": {"this_property": ["Our DFT code, r²SCAN single point (24 atoms, 36 k-points): 43 s on 4 vCPUs (AMD EPYC).", "Our DFT code, r²SCAN single point (24 atoms, 96 k-points): 17 s on 16 vCPUs (AMD EPYC).", "Our DFT code, r²SCAN single point with band energies, 2 runs (24 atoms, 36 k-points): 35 s (bands at 37 k-points) and 36 s (bands at 27 k-points) on 16 vCPUs (AMD EPYC).", "Our DFT code, HSE06 single point with band energies (24 atoms, 36 k-points, bands at 3 k-points): 6.8 min on 32 vCPUs (AMD EPYC).", "Our DFT code, r²SCAN single point with band energies (24 atoms, 45 k-points, bands at 4 k-points): 44 s on 4 vCPUs (AMD EPYC).", "Our DFT code, r²SCAN DFPT Γ-point phonons, permittivity and Born charges with their ground state (24 atoms, 45 k-points, further k-points of its own for the field's response): 3.4 min on 16 vCPUs (AMD EPYC).", "pydefect, finite-size charge corrections, 12 runs: 2 to 3 s each on 4 vCPUs (AMD EPYC), summing to 25 s.", "Its runs, timed or not, include those on the perfect crystal, and any on an element, but not those behind its hull of competing phases."]}}